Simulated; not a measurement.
{"formula": "V6AlGe", "space_group": "Pm-3", "property": "magnetic ground state among collinear orders", "method": {"name": "r²SCAN", "program": "dft", "known_error": "On metals of V to Ni other than oxides and halides in our tests, it told rightly whether a magnet has a net moment or is an antiferromagnet in 82 of 96, made strong magnets' net moments 14% too large on average, and gave moments to 13 of 22 that have no magnetic order. Its competing phases and elements may have used any of our builds. Put on one zero, their energies agreed within 0.13 meV per atom in nine of ten, but about one magnetic run in fifty ended in another state."}, "notes": ["The moments are spins alone, and a site's is that within a sphere whose radius is about 0.4 of its atom's shortest bond.", "Moments that are too large can reverse the polarisation's sign, as they do in iron.", "In our tests r²SCAN made most magnetic metals' net moments too large, a few by over half. A weak moment can be several times too large, and even a large one may not be real."], "caution": "Some of these results are doubtful; see the notes after them.", "values": {"magnetic_order": "ferromagnetic", "kind_of_order_is_decided_in_this_method": false, "net_moment_μB_per_formula_unit": 2.38, "magnetisation_T": 0.26, "site_moments_μB": {"V": 0.29}, "spin_polarisation_at_fermi_level_percent": -25, "list_of_orders": [{"order": "parallel spins", "energy_meV_per_magnetic_atom": 0}, {"order": "spins opposed in all of the V–V pairs at 2.38 Å (0.8 μB on only 1/3 of the V)", "energy_meV_per_magnetic_atom": 3.1}, {"order": "no moments", "energy_meV_per_magnetic_atom": 9.6}]}, "structure": {"cell": {"a": 4.759}, "sites": [["V", "6f", 0.2499, 0, 0.5], ["Al", "1a", 0, 0, 0], ["Ge", "1b", 0.5, 0.5, 0.5]], "relaxed_in": "r²SCAN", "starting_structure": "a calculated one from the Materials Project"}, "ground_state": {"method": "r²SCAN", "program": "dft", "energy_above_hull_meV_per_atom": 53}, "notes_on_the_results": {"notes": ["By their coarse meshes of k-points, the list's energies can be several meV off.", "The polarisation is averaged over about 0.1 eV, and is negative since it favours the minority spin.", "The magnetic order is undecided, since the lowest states are too close to rank with confidence. One of them has a net moment of 1.7 μB per formula unit, and the values are for another. DFT often gives a metal weak moments that the real one lacks, so this one's may not be real.", "This is the lowest state found from ten collinear starts. The list's distances and energies, per V, are from rougher runs with fewer k-points, on the structure relaxed from parallel spins. With the two compared states relaxed and with the full k-points, the best other state (spins opposed in 1/3 of the pairs at 2.38 Å) lies 0.2 meV per V higher."]}}